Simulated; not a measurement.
{"formula": "ZrO2", "space_group": "Pbca", "property": "phonon spectrum", "method": {"name": "harmonic phonons by finite displacements in r²SCAN", "program": "The DFT code for the forces and phonopy 4.13 for the interpolation, with our own scripts for the force constants and sums", "known_error": "In our tests of r²SCAN on insulators without moments, the highest optical frequency at Γ, without any longitudinal shift, was typically 1.3% from the measured one (91 crystals) and the entropy at 298 K 1.2% (62), with nine in ten within about 6 and 4%, but one soft polar mode was 30% too low."}, "notes": ["The force constants are from frozen waves at 8 distinct wavevectors, on a superlattice that is at least 10 Å across.", "The LO–TO splitting is from Born charges and ε∞ found by perturbation theory with r²SCAN.", "The optical frequencies at Γ are without the shift of the longitudinal modes.", "The sums over the modes are given whether or not the crystal survives to each temperature, and leave out anharmonicity and thermal expansion.", "An instability between the calculated wavevectors could be missed, as could a weak one to a uniform strain.", "The Debye temperature is that of a Debye spectrum with the same mean frequency, and can lie far from the usual one, which rests on the sound waves.", "The dispersion's lines are in the reciprocal axes of the conventional cell, and run from Γ up to the wave that doubles the primitive cell. A point with * is interpolated, which is least sure for the lowest branches, and can make a real mode imaginary. At ζ = 0 the longitudinal modes have their shift for that direction.", "Wavevectors q are in the reciprocal axes of the conventional cell.", "The remaining notes are on the crystal's structure and ground state.", "A crystal with this formula and space group has been made, but this one began from another, predicted structure, and needn't have the same arrangement of atoms.", "The gap in r²SCAN is typically 20 to 30% too narrow, by our tests."], "structure": {"cell": {"a": 5.206, "b": 5.327, "c": 10.224}, "sites": [["Zr", "8c", 0.0413, 0.1583, 0.1381], ["O", "8c", 0.1721, 0.6636, 0.5322], ["O", "8c", 0.2481, 0.5877, 0.7751]], "relaxed_in": "r²SCAN", "starting_structure": "a calculated one from the Alexandria database"}, "values": {"has_imaginary_modes": false, "highest_frequency_cm-1": 798, "optical_frequencies_at_gamma_cm-1": [96, 103, 107, 130, 132, 141, 162, 165, 173, 173, 181, 187, 198, 214, 215, 234, 244, 255, 256, 257, 266, 267, 273, 289, 290, 290, 293, 303, 306, 317, 320, 325, 337, 343, 353, 358, 361, 362, 365, 375, 377, 386, 408, 434, 445, 451, 479, 482, 485, 493, 506, 511, 524, 527, 537, 545, 552, 557, 570, 593, 598, 612, 633, 645, 648, 711, 744, 756, 793], "highest_longitudinal_frequency_at_gamma_cm-1": 798, "frequencies_at_zone_boundary_cm-1": {"q = (0, 0, 1/2)": [56, 56, 75, 75, 103, 103, 129, 129, 162, 162, 167, 167, 170, 170, 192, 192, 206, 206, 223, 223, 247, 247, 260, 260, 273, 273, 304, 304, 313, 313, 323, 323, 323, 323, 336, 336, 339, 339, 362, 362, 363, 363, 393, 393, 402, 402, 445, 445, 473, 473, 483, 483, 516, 516, 526, 526, 541, 541, 561, 561, 572, 572, 602, 602, 628, 628, 648, 648, 751, 751, 794, 794], "q = (0, 1/2, 0)": [109, 109, 115, 115, 143, 143, 149, 149, 176, 176, 177, 177, 201, 201, 213, 213, 233, 233, 236, 236, 256, 256, 262, 262, 289, 289, 295, 295, 296, 296, 301, 301, 307, 307, 335, 335, 358, 358, 370, 370, 400, 400, 426, 426, 442, 442, 447, 447, 450, 450, 470, 470, 476, 476, 513, 513, 527, 527, 546, 546, 591, 591, 603, 603, 631, 631, 659, 659, 723, 723, 766, 766], "q = (1/2, 0, 1/2)": [115, 115, 115, 115, 140, 140, 140, 140, 175, 175, 175, 175, 202, 202, 202, 202, 241, 241, 241, 241, 260, 260, 260, 260, 291, 291, 291, 291, 302, 302, 302, 302, 333, 333, 333, 333, 364, 364, 364, 364, 379, 379, 379, 379, 450, 450, 450, 450, 462, 462, 462, 462, 501, 501, 501, 501, 538, 538, 538, 538, 553, 553, 553, 553, 704, 704, 704, 704, 729, 729, 729, 729], "q = (1/2, 0, 0)": [119, 119, 130, 130, 131, 131, 143, 143, 156, 156, 177, 177, 193, 193, 206, 206, 241, 241, 245, 245, 263, 263, 270, 270, 286, 286, 293, 293, 304, 304, 312, 312, 325, 325, 336, 336, 337, 337, 356, 356, 380, 380, 410, 410, 444, 444, 450, 450, 457, 457, 468, 468, 498, 498, 503, 503, 524, 524, 544, 544, 551, 551, 562, 562, 702, 702, 705, 705, 717, 717, 743, 743], "q = (0, 1/2, 1/2)": [122, 122, 122, 122, 140, 140, 140, 140, 177, 177, 177, 177, 195, 195, 195, 195, 243, 243, 243, 243, 264, 264, 264, 264, 288, 288, 288, 288, 306, 306, 306, 306, 318, 318, 318, 318, 370, 370, 370, 370, 402, 402, 402, 402, 442, 442, 442, 442, 454, 454, 454, 454, 502, 502, 502, 502, 544, 544, 544, 544, 593, 593, 593, 593, 640, 640, 640, 640, 750, 750, 750, 750], "q = (1/2, 1/2, 0)": [128, 128, 128, 128, 142, 142, 142, 142, 165, 165, 165, 165, 204, 204, 204, 204, 235, 235, 235, 235, 249, 249, 249, 249, 300, 300, 300, 300, 318, 318, 318, 318, 340, 340, 340, 340, 394, 394, 394, 394, 438, 438, 438, 438, 444, 444, 444, 444, 465, 465, 465, 465, 496, 496, 496, 496, 511, 511, 511, 511, 545, 545, 545, 545, 686, 686, 686, 686, 721, 721, 721, 721], "q = (1/2, 1/2, 1/2)": [132, 132, 132, 132, 151, 151, 151, 151, 161, 161, 161, 161, 198, 198, 198, 198, 237, 237, 237, 237, 246, 246, 246, 246, 306, 306, 306, 306, 307, 307, 307, 307, 356, 356, 356, 356, 384, 384, 384, 384, 443, 443, 443, 443, 444, 444, 444, 444, 462, 462, 462, 462, 486, 486, 486, 486, 528, 528, 528, 528, 537, 537, 537, 537, 688, 688, 688, 688, 720, 720, 720, 720]}, "dispersion_cm-1": {"(ζ, 0, 0)": {"ζ = 0": [0, 0, 0, 96, 103, 107, 130, 132, 141, 162, 165, 173, 173, 182, 187, 198, 214, 215, 234, 244, 255, 257, 261, 266, 267, 273, 289, 290, 290, 293, 303, 317, 320, 321, 337, 340, 343, 353, 358, 361, 362, 375, 377, 386, 408, 434, 445, 451, 452, 479, 482, 493, 506, 511, 525, 527, 537, 545, 551, 552, 557, 593, 598, 612, 633, 644, 648, 711, 744, 747, 756, 793], "ζ = 1/4*": [64, 73, 113, 121, 129, 130, 141, 143, 152, 152, 170, 173, 174, 187, 188, 199, 215, 220, 224, 245, 253, 271, 274, 283, 285, 292, 294, 298, 301, 306, 308, 315, 316, 327, 331, 336, 344, 346, 358, 359, 367, 374, 374, 385, 402, 437, 442, 459, 467, 469, 475, 486, 510, 511, 511, 520, 522, 534, 543, 552, 554, 573, 578, 589, 646, 677, 678, 713, 741, 744, 745, 767], "ζ = 1/2": [119, 119, 130, 130, 131, 131, 143, 143, 156, 156, 177, 177, 193, 193, 206, 206, 241, 241, 245, 245, 263, 263, 270, 270, 286, 286, 293, 293, 304, 304, 312, 312, 325, 325, 336, 336, 337, 337, 356, 356, 380, 380, 410, 410, 444, 444, 450, 450, 457, 457, 468, 468, 498, 498, 503, 503, 524, 524, 544, 544, 551, 551, 562, 562, 702, 702, 705, 705, 717, 717, 743, 743]}, "(0, ζ, 0)": {"ζ = 0": [0, 0, 0, 96, 103, 107, 130, 132, 141, 162, 165, 173, 173, 181, 187, 198, 215, 219, 238, 244, 255, 256, 259, 266, 267, 273, 289, 290, 290, 296, 303, 306, 317, 320, 325, 337, 343, 353, 358, 361, 365, 375, 377, 386, 408, 432, 437, 451, 479, 482, 485, 493, 506, 511, 525, 527, 537, 545, 552, 557, 570, 593, 598, 612, 633, 645, 648, 674, 711, 744, 756, 798], "ζ = 1/4*": [55, 63, 106, 127, 134, 146, 148, 149, 150, 155, 157, 161, 166, 180, 194, 222, 237, 237, 245, 245, 247, 252, 260, 267, 282, 282, 283, 284, 291, 304, 311, 312, 313, 326, 328, 338, 338, 358, 366, 372, 374, 374, 391, 396, 404, 433, 437, 455, 464, 475, 487, 492, 497, 504, 508, 514, 541, 542, 546, 549, 577, 595, 605, 606, 623, 646, 650, 670, 714, 738, 759, 783], "ζ = 1/2": [109, 109, 115, 115, 143, 143, 149, 149, 176, 176, 177, 177, 201, 201, 213, 213, 233, 233, 236, 236, 256, 256, 262, 262, 289, 289, 295, 295, 296, 296, 301, 301, 307, 307, 335, 335, 358, 358, 370, 370, 400, 400, 426, 426, 442, 442, 447, 447, 450, 450, 470, 470, 476, 476, 513, 513, 527, 527, 546, 546, 591, 591, 603, 603, 631, 631, 659, 659, 723, 723, 766, 766]}, "(0, 0, ζ)": {"ζ = 0": [0, 0, 0, 96, 103, 107, 130, 133, 141, 162, 165, 173, 173, 181, 187, 198, 214, 218, 234, 244, 255, 256, 257, 266, 267, 273, 290, 290, 293, 303, 306, 317, 320, 322, 325, 343, 353, 357, 361, 362, 365, 375, 377, 386, 408, 434, 445, 445, 451, 482, 485, 493, 506, 511, 525, 527, 537, 543, 552, 557, 570, 593, 598, 612, 619, 633, 645, 648, 744, 756, 793, 796], "ζ = 1/4*": [28, 38, 63, 85, 103, 105, 107, 145, 157, 164, 166, 167, 178, 182, 189, 189, 196, 219, 227, 235, 244, 254, 256, 268, 269, 281, 294, 295, 304, 307, 315, 319, 320, 321, 329, 339, 349, 351, 361, 362, 362, 371, 383, 390, 403, 420, 445, 445, 462, 480, 484, 487, 513, 513, 525, 527, 538, 542, 555, 561, 567, 586, 599, 608, 623, 632, 647, 648, 746, 755, 793, 795], "ζ = 1/2": [56, 56, 75, 75, 103, 103, 129, 129, 162, 162, 167, 167, 170, 170, 192, 192, 206, 206, 223, 223, 247, 247, 260, 260, 273, 273, 304, 304, 313, 313, 323, 323, 323, 323, 336, 336, 339, 339, 362, 362, 363, 363, 393, 393, 402, 402, 445, 445, 473, 473, 483, 483, 516, 516, 526, 526, 541, 541, 561, 561, 572, 572, 602, 602, 628, 628, 648, 648, 751, 751, 794, 794]}}, "density_of_states": {"bin_width_cm-1": 40, "percent_of_modes": [0, 1, 3, 8, 8, 6, 8, 11, 7, 7, 5, 7, 7, 8, 3, 1, 3, 2, 4, 1]}, "mean_frequency_cm-1": 374, "mean_frequency_by_element_cm-1": {"Zr": 231, "O": 445}, "debye_temperature_of_the_mean_frequency_K": 717, "widest_gap_cm-1": 7, "branch_groups": [{"branches": 64, "range_cm-1": [0, 612], "kinetic_energy_percent": {"O": 63, "Zr": 37}}, {"branches": 8, "range_cm-1": [619, 798], "kinetic_energy_percent": {"O": 95}}], "zero_point_energy_meV_per_atom": 69.5, "vibrational_free_energy_meV_per_atom": {"50 K": 69, "100 K": 69, "200 K": 62, "298 K": 48, "600 K": -31, "1000 K": -190}, "vibrational_entropy_J_per_K_mol_atoms": {"50 K": 0.6, "100 K": 3.2, "200 K": 10.3, "298 K": 17.0, "600 K": 31.9, "1000 K": 44.0}, "isochoric_heat_capacity_J_per_K_mol_atoms": {"50 K": 1.7, "100 K": 6.5, "200 K": 14.5, "298 K": 18.8, "600 K": 23.1, "1000 K": 24.2}, "isochoric_specific_heat_at_298_K_J_per_g_K": 0.458, "mean_on_site_force_constant_N_per_m": {"Zr": 350, "O": 211}, "rms_displacement_along_one_axis_at_298_K_Å": {"Zr": 0.054, "O": 0.073}, "rms_displacement_along_one_axis_at_0_K_Å": {"Zr": 0.031, "O": 0.054}, "rms_displacement_by_axis_at_298_K_Å": {"Zr": {"a": 0.053, "b": 0.055, "c": 0.055}, "O": {"a": 0.075, "b": 0.074, "c": 0.069}}}, "measured": ["Measured on ZrO2 (phase not stated): heat capacity 56.05 J/(mol K) (298 K).", "Measured on ZrO2 (baddeleyite, P21/c): heat capacity 56.1 J/(mol K) (298 K).", "Measured on ZrO2 (phase not stated): heat capacity 55.8 J/(mol K), or 18.6 J/(K·mol of atoms) (273 to 373 K, mean over 0-100 C).", "Measured on ZrO2 (monoclinic, P21/c): highest zone-centre phonon 753 cm⁻¹ (powder, Raman spectroscopy).", "Measured on ZrO2 (monoclinic, P21/c): highest zone-centre phonon 757 cm⁻¹ (highest Raman-active mode, Raman spectroscopy).", "Measured on ZrO2 (baddeleyite, P21/c): standard entropy 50.36 J/(mol K) (298.15 K).", "Measured on ZrO2 (baddeleyite, P21/c): standard entropy 16.8 J/(K·mol of atoms) (298 K).", "Measured on ZrO2 (α, P21/c): standard entropy 12.03 cal/(mol K), or 16.78 J/(K·mol of atoms) (298 K).", "Measured on ZrO2 (fluorite, Fm-3m): zone-centre LO phonon 680 cm⁻¹."], "ground_state": {"method": "r²SCAN", "program": "dft", "energy_above_hull_meV_per_atom": 9, "magnetic_order": "none"}, "notes_on_the_results": {"notes": ["The zone's boundary is listed only where a wave doubles the cell. The softest mode there has 74% of its kinetic energy on Zr and 26% on O, and moves the atoms mostly along b.", "The remaining notes are on the crystal's structure and ground state.", "The crystal lies 9 meV per atom above another structure of this formula, a measured one (COD 2300296) in space group P2_1/c."]}, "run_times": {"this_property": ["r²SCAN single point (24 atoms, 64 k-points): 24 s on 4 vCPUs (AMD EPYC).", "r²SCAN single point, 82 runs: from 9 s (24 atoms, 64 k-points) to 31 s (48 atoms, 32 k-points) on 16 vCPUs, summing to 29 min.", "r²SCAN DFPT permittivity and Born charges with their ground state (24 atoms, 36 k-points, further k-points of its own for the field's response): 21 s on 16 vCPUs (AMD EPYC).", "phonopy, phonon spectrum and thermal properties from given force constants (24 atoms): 5 s on 4 vCPUs (AMD EPYC).", "phonopy, phonon density of states from given force constants (24 atoms): 2 s on 4 vCPUs (AMD EPYC).", "phonopy, phonon dispersion from given force constants (24 atoms): 1 s on 4 vCPUs (AMD EPYC).", "Together these used 7.9 vCPU-hours."]}}